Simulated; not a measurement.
{"formula": "YMg4Zn", "space_group": "Pmma", "property": "electric field gradients and quadrupole couplings", "method": {"name": "r²SCAN", "program": "dft", "known_error": "In our tests on 74 crystals, 83 quadrupole couplings of various elements lay typically 10% from the measured ones, and within 25% four times in five, though small ones can be far off."}, "notes": ["The gradients are for atoms at rest. Vzz is the tensor's principal value of largest size. A coupling is the size of eQVzz/h, for the isotope's tabulated quadrupole moment Q (Stone, IAEA, INDC(NDS)-0833, 2021). A site's number counts its element's sites in the structure's order."], "caution": "Some of these results are doubtful; see the notes after them.", "structure": {"cell": {"a": 8.154, "b": 4.404, "c": 7.599}, "sites": [["Y", "2e", 0.25, 0, 0.3856], ["Mg", "2a", 0, 0, 0], ["Mg", "2f", 0.25, 0.5, 0.0508], ["Mg", "4j", 0.0594, 0.5, 0.6905], ["Zn", "2e", 0.25, 0, 0.7747]], "relaxed_in": "r²SCAN", "starting_structure": "a guess, made by putting other elements into a known structure and scaling its cell"}, "values": {"sites": {"Y": {"Vzz_1e21_V_per_m2": 3.94, "asymmetry": 0.31}, "Mg1": {"Vzz_1e21_V_per_m2": -0.66, "asymmetry": 0.52, "isotope": "25Mg", "quadrupole_coupling_size_MHz": 3.19, "highest_NQR_line_MHz": 0.912}, "Mg2": {"Vzz_1e21_V_per_m2": 0.56, "asymmetry": 0.96, "isotope": "25Mg", "quadrupole_coupling_size_MHz": 2.71, "highest_NQR_line_MHz": 0.721}, "Mg3": {"Vzz_1e21_V_per_m2": -0.31, "asymmetry": 0.49, "isotope": "25Mg", "quadrupole_coupling_size_MHz": 1.5, "highest_NQR_line_MHz": 0.432}, "Zn": {"Vzz_1e21_V_per_m2": -2.42, "asymmetry": 0.17, "Vzz_axis": "along b", "isotope": "67Zn", "quadrupole_coupling_size_MHz": 7.14, "highest_NQR_line_MHz": 2.13}}}, "ground_state": {"method": "r²SCAN", "program": "dft", "energy_above_hull_meV_per_atom": 50, "magnetic_order": "none"}, "notes_on_the_results": {"notes": ["At Y, Mg1, Mg2 and Mg3, a coarser mesh of k-points may change the gradient by up to a quarter, or by 0.04 × 10²¹ V/m² where it is small.", "Where the asymmetry is near 1, Vzz's sign and axis say little.", "The remaining notes are on the crystal's structure and ground state.", "Another structure of this formula, one built by analogy in space group Cmmm, lies 49 meV per atom below the crystal."]}, "run_times": {"this_property": ["r²SCAN single point with electric field gradients, 2 runs (12 atoms): 7 s (320 k-points) and 18 s (672 k-points) on 16 vCPUs (Intel Xeon)."]}}